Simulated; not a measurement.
{"formula": "ZnSn4Sb5", "space_group": "R3m", "property": "Mössbauer parameters", "of": {"nucleus": "119Sn"}, "method": {"name": "r²SCAN+rVV10", "program": "dft", "known_error": "In our tests its isomer shifts missed 27 measured ones by 0.12 mm/s on average, and its splittings were typically a quarter off, and too large for tin(II)."}, "notes": ["The parameters are for atoms at rest. Velocities are for the γ ray of 23.87 keV. The splitting has the sign of eQVzz, for the excited level's tabulated quadrupole moment Q of −132 mb (Stone, IAEA, INDC(NDS)-0833, 2021). A site's number counts its element's sites in the structure's order.", "The isomer shift is against CaSnO₃ or SnO₂, from the density at the nucleus by a straight line that is fitted to the measured shifts of 27 sites. How well it ranks similar crystals hasn't been tested.", "Spin–orbit coupling is left out, which can move the gradients at and beside Sn and Sb. In our tests it moved some heavy elements' by next to nothing, and Bi's in Bi₂Se₃ by over half."], "values": {"sites": {"Sn1": {"isomer_shift_mm_per_s": 2.84, "quadrupole_splitting_mm_per_s": 0.27, "Vzz_1e21_V_per_m2": -3.31, "asymmetry": 0, "Vzz_axis": "along c"}, "Sn2": {"isomer_shift_mm_per_s": 2.04, "quadrupole_splitting_mm_per_s": 0.4, "Vzz_1e21_V_per_m2": -4.88, "asymmetry": 0, "Vzz_axis": "along c (towards a neighbouring Sb)"}, "Sn3": {"isomer_shift_mm_per_s": 2.23, "quadrupole_splitting_mm_per_s": -0.02, "Vzz_1e21_V_per_m2": 0.186, "asymmetry": 0, "Vzz_axis": "along c (towards a neighbouring Sb)"}, "Sn4": {"isomer_shift_mm_per_s": 2.57, "quadrupole_splitting_mm_per_s": -0.77, "Vzz_1e21_V_per_m2": 9.29, "asymmetry": 0, "Vzz_axis": "along c"}}, "mean_isomer_shift_mm_per_s": 2.42}, "structure": {"cell": {"a": 4.397, "c": 62.54}, "sites": [["Zn", "3a", 0, 0, 0], ["Sn", "3a", 0, 0, 0.2004], ["Sn", "3a", 0, 0, 0.3853], ["Sn", "3a", 0, 0, 0.6019], ["Sn", "3a", 0, 0, 0.7919], ["Sb", "3a", 0, 0, 0.1467], ["Sb", "3a", 0, 0, 0.3406], ["Sb", "3a", 0, 0, 0.5562], ["Sb", "3a", 0, 0, 0.7397], ["Sb", "3a", 0, 0, 0.9561]], "relaxed_in": "r²SCAN+rVV10", "starting_structure": "a calculated one from the Alexandria database"}, "ground_state": {"method": "r²SCAN+rVV10", "program": "dft", "energy_above_hull_meV_per_atom": 129, "magnetic_order": "none"}, "notes_on_the_results": {"notes": ["By Löwdin's projections, Sn1's valence shell holds 1.70 s and 2.28 p electrons, of which the p orbital along the axis of Vzz holds 0.85 electrons, and the two across it 0.71 each on average; Sn2's valence shell holds 1.43 s and 2.45 p electrons, of which the p orbital along the axis of Vzz holds 0.83 electrons, and the two across it 0.81 each on average; Sn4's valence shell holds 1.61 s and 2.36 p electrons, of which the p orbital along the axis of Vzz holds 0.78 electrons, and the two across it 0.79 each on average. These counts move charge from anions to cations, so they compare only between sites with like neighbours, and to about 0.03 electron. In our tests an imbalance of under 0.2 electron followed the gradient poorly. In a few test crystals an s electron was worth about +3.6 mm/s of shift, and a p electron −0.4."]}, "run_times": {"this_property": ["r²SCAN+rVV10 single point with electric field gradients, 2 runs (10 atoms): 18 s (625 k-points) and 56 s (1,323 k-points) on 16 vCPUs.", "r²SCAN+rVV10 single point (10 atoms, 242 k-points): 2.8 min on 4 vCPUs (Intel Xeon).", "Together these used 31 vCPU-minutes."]}}